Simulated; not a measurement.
{"formula": "Hf5PdZn4", "space_group": "P4/mmm", "property": "Bader charges", "method": {"name": "r²SCAN, with Bader's analysis of the density", "program": "our DFT code", "known_error": "In our tests on over 100 crystals, our DFT code's and VASP's mean charges of an element differed by 0.01 e in the median, and by about 0.3 e at most, in perchlorates, where our DFT code's match a calculation with all the electrons."}, "notes": ["Sites are numbered by element in the order of the structure's list, and are given only where an element's atoms differ by 0.05 e or more.", "A Bader charge is not an oxidation state: in a salt it's usually smaller, and in an alloy it also counts how the atoms share the space.", "Our own script averages the atoms' charges, and gives any maximum of the density on a bond between two like atoms of a non-metal or metalloid to those atoms.", "Electrons between the atoms, as in an electride, count as an atom's unless the density has a maximum there.", "The values leave out spin–orbit coupling."], "caution": "The crystal's structure or ground state is in some doubt; see the notes after the results.", "values": {"mean_charges_e": {"Hf": 1.17, "Pd": -1.58, "Zn": -1.07}, "charges_of_unlike_sites_e": {"Hf1": 1.07, "Hf2": 1.07, "Hf3": 1.33}, "mean_basin_volumes_Å3": {"Hf": 16.2, "Pd": 21.9, "Zn": 18.7}}, "structure": {"cell": {"a": 3.295, "c": 16.341}, "sites": [["Hf", "1a", 0, 0, 0], ["Hf", "2g", 0, 0, 0.1991], ["Hf", "2g", 0, 0, 0.399], ["Pd", "1d", 0.5, 0.5, 0.5], ["Zn", "2h", 0.5, 0.5, 0.0996], ["Zn", "2h", 0.5, 0.5, 0.2981]], "relaxed_in": "r²SCAN", "starting_structure": "a calculated one from the Alexandria database"}, "ground_state": {"method": "r²SCAN", "program": "our DFT code", "energy_above_hull_meV_per_atom": 42, "magnetic_order": "antiferromagnetic", "kind_of_order_is_decided_in_this_method": false}, "notes_on_the_results": {"notes": ["The remaining notes are on the crystal's structure and ground state.", "The magnetic order is undecided, since the lowest states are too close to rank with confidence. DFT often gives a metal weak moments that the real one lacks, so this one's may not be real."]}, "run_times": {"this_property": ["Our DFT code, r²SCAN single point with Bader charges (20 atoms, 242 k-points, spin-polarised): 2.9 min on 16 vCPUs (AMD EPYC)."]}}